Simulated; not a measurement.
{"formula": "Ti5Si3", "space_group": "P6_3/mcm", "property": "relaxed structure and ground state", "method": {"name": "PBE+D3", "program": "dft", "in_general": "The crystal is relaxed with density functional theory in a plane-wave PAW code, using PBE+D3, with spin. That is PBE, a GGA functional, with the D3(BJ) correction for dispersion forces. DFT starts from a learned potential's guess (PET-MAD or PET-OMat) where that lies near the starting structure, and from the starting structure too where the guess goes far. A few collinear magnetic orders are tried wherever a moment survives, and the relaxation keeps the starting symmetry unless such an order lowers it. All this is at 0 K, for perfectly ordered crystals, without zero-point energy, spin–orbit coupling or a Hubbard U."}, "structure": {"cell": {"a": 7.373, "c": 5.041}, "sites": [["Ti", "4d", "1/3", "2/3", 0], ["Ti", "6g", 0.2479, 0, 0.25], ["Si", "6g", 0.607, 0, 0.25]], "relaxed_in": "PBE+D3", "starting_structure": "a measured one from the Crystallography Open Database", "before_relaxation": {"space_group": "P6_3/mcm", "cell": {"a": 7.465, "c": 5.162}, "sites": [["Ti", "4d", "1/3", "2/3", 0], ["Ti", "6g", 0.23, 0, 0.25], ["Si", "6g", 0.6, 0, 0.25]]}}, "values": {"volume_Å3_per_atom": 14.83, "density_g_per_cm3": 4.53, "formation_energy_eV_per_atom": -0.84, "band_gap_eV": 0.0, "magnetic_order": "none"}, "measured": ["Measured at an unlisted temperature: a = 7.465 Å and c = 5.162 Å (Journal of Metals 3, 772, 1951; COD 1541130). The relaxed volume is 4.7% smaller. In the measured cell, the relaxed fractional coordinates put every atom within 0.14 Å of its measured place."], "notes_on_the_results": {"notes": ["Relaxed Ti₅Si₃: space group P6_3/mcm, 16 atoms in the primitive cell, 14.83 Å³ per atom, 4.53 g/cm³", "Neighbours: Ti1 has 8 Ti (2 at 2.52 and 6 at 3.09 Å) and 6 Si at 2.60 Å. Ti2 has 5 Si (2 at 2.54, 1 at 2.65 and 2 at 2.74 Å) and 10 Ti (4 at 3.09, 4 at 3.11 and 2 at 3.17 Å). Si has 9 Ti at 2.54 to 2.74 Å. The shortest Si–Si distance is 2.97 Å.", "Formation energy: −0.840 eV per atom, from ω-Ti (space group P6/mmm; PBE+D3 puts this form 15 meV per atom lower than hcp Ti) and Si (space group Fd-3m).", "Magnetism: no moments. No lower state came from starting with parallel or opposed spins.", "Band gap (PBE+D3): none, so it is a metal. The density of states at the Fermi level, averaged over about 0.1 eV, is 0.52 per eV per atom."]}, "run_times": {"this_calculation": ["PBE+D3 single point, 11 runs (16 atoms): from 7 s (200 k-points, light settings) to 19 s (490 k-points) on 4 vCPUs (Intel Xeon), summing to 2.2 min.", "PBE+D3 single point, 2 runs (32 atoms, spin-polarised, light settings): 24 s (100 k-points) and 26 s (126 k-points) on 16 vCPUs (AMD EPYC).", "PBE+D3 relaxation (16 atoms, 200 k-points, 6 steps): 23 s on 4 vCPUs (Intel Xeon).", "PBE+D3 single point with band energies (16 atoms, 216 k-points, bands at 104 k-points): 7 s on 16 vCPUs (AMD EPYC).", "s-dftd3, D3 dispersion energies at several volumes (16 atoms): 1 s on 4 vCPUs (AMD EPYC).", "Together these used 26 vCPU-minutes."]}}